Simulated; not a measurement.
{"material": "amorphous Zn₃₆Sn₃₀Ga₂₉In₅ oxide", "family": "amorphous oxide semiconductors", "design": {"base": "Zn", "second": "Sn", "second_percent": 30, "third": "In", "third_percent": 5, "fourth": "Ga", "fourth_percent": 29}, "nominal_atomic_percent": {"Ga": 11.74, "In": 2.02, "O": 59.51, "Sn": 12.15, "Zn": 14.57}, "method": "One cell of this glass, which learned potentials quenched from the melt and DFT then relaxed. One cell's values scatter about the glass's. Springs kept the hot anions from pairing. So fast a quench leaves more disorder than a real glass has, and the composition may really crystallise or unmix. VASP then calculated the cells in r²SCAN+rVV10 at one k-point, without spin. A cell counts as relaxed if no force is over 0.15 eV/Å. A learned potential proposes how the ions follow a strain or a field, and directions in which it slides are pinned. That can leave one cell's modulus a fifth too high. The moduli are Voigt's averages, an upper bound. Neighbours are counted within 1.32 times the cation's usual distance to its three nearest anions, and their means are over the cations. The mean bond length averages each kind of bond's median. The formation energy is from the elements' crystals and molecules, whose runs had their own cutoff and k-meshes, with no correction. The electrons' responses are plain r²SCAN's. The spectrum is of independent electrons on a finer mesh, with the empty bands raised by HSE06's shift. Tauc's line is fitted where α is 30,000 to 200,000 per cm, and no gap is given where it ends well below the cells' lowest transitions. The index is at 633 nm, from ε∞ in a finite field, with that spectrum's dispersion.", "check_against_measurements": {"summary": "Against measurements on dense films and bulk glasses of oxides and oxynitrides, this method's mean error, and its root-mean-square error in a change, were: density 1% low and 5% (45 cases); Young's modulus 18% low and 21% (29 cases); index 1% high and 3% (34 cases); dielectric constant κ 3% low and 37% (76 cases); Tauc gap 13% low and 23% (31 cases, and 1 with no value). Over amorphous materials of all sorts, they were 1% high and 2% for 50 bond lengths, and 1% high and 13% for 53 coordination numbers. No formation energy or thermal conductivity was compared.", "properties": {"density": {"bar": "met", "least_change_taken_as_resolved": "12%"}, "Young's modulus": {"bar": "missed, with an error in a change of 21% (23% among films), against a bar of 11% and 64% for predicting no change", "least_change_taken_as_resolved": "26%"}, "refractive index": {"bar": "missed, with an error in a change of 4.1% among films, against a bar of 3.5% and 19% for predicting no change", "least_change_taken_as_resolved": "7%"}, "dielectric constant κ": {"bar": "missed, with an error in a change of 37% (45% among films), against a bar of 15% and 90% for predicting no change", "least_change_taken_as_resolved": "57%"}, "mean bond length": {"bar": "missed, with an error in a change of 2.7% among films, against a bar of 2% and 22% for predicting no change", "least_change_taken_as_resolved": "4%"}, "mean coordination number": {"bar": "missed, with an error in a change of 13% (15% among films), against a bar of 10% and 69% for predicting no change", "least_change_taken_as_resolved": "17%"}}}, "atoms_in_the_cell": {"Ga": 12, "In": 2, "O": 62, "Sn": 13, "Zn": 15}, "density_g_per_cm3": 6.126, "youngs_modulus_gpa": 125.654, "mean_coordination": 5.071, "mean_bond_length_angstrom": 2.012, "formation_energy_ev_per_atom": -1.791, "bulk_modulus_gpa": 113.636, "shear_modulus_gpa": 47.752, "failures": [], "structure_from_the_learned_potential": {"cubic_cell_side_angstrom": 10.768, "positions_angstrom": {"Ga": [[4.323, 5.083, 4.775], [8.639, 5.06, 8.626], [2.281, 5.119, 2.624], [5.994, 6.584, 10.563], [9.568, 3.734, 5.653], [0.532, 3.945, 8.387], [9.146, 7.471, 0.193], [5.345, 4.114, 1.291], [0.094, 2.715, 2.931], [3.7, 8.472, 9.43], [5.708, 3.623, 7.102], [7.327, 6.25, 5.751]], "In": [[7.852, 0.753, 6.311], [5.868, 8.951, 4.973]], "O": [[4.843, 5.182, 10.643], [8.234, 8.824, 9.729], [8.69, 5.203, 4.754], [3.636, 8.534, 3.391], [3.469, 0.308, 2.56], [3.076, 8.776, 0.381], [2.831, 7.012, 8.674], [8.196, 2.584, 5.267], [8.934, 3.277, 2.728], [6.415, 10.156, 7.631], [0.46, 9.99, 7.85], [10.175, 10.704, 5.012], [6.051, 9.589, 2.932], [7.41, 10.324, 4.832], [1.878, 3.985, 9.767], [5.548, 10.363, 0.398], [7.821, 6.107, 10.364], [8.491, 0.353, 2.272], [9.723, 4.18, 7.348], [9.817, 8.162, 4.241], [3.342, 6.465, 5.425], [5.475, 7.776, 9.241], [0.944, 9.237, 2.328], [0.685, 2.116, 7.781], [10.509, 5.525, 9.257], [4.117, 2.717, 1.274], [5.862, 7.557, 6.594], [3.428, 10.062, 8.563], [5.86, 1.907, 6.491], [2.313, 1.322, 4.591], [8.656, 8.584, 1.616], [0.022, 3.211, 1.028], [3.573, 3.406, 5.038], [7.105, 3.905, 8.245], [1.098, 5.92, 3.881], [0.039, 7.977, 10.33], [6.803, 4.886, 2.301], [4.433, 4.794, 7.604], [5.827, 2.273, 3.421], [8.968, 3.597, 9.954], [3.059, 1.536, 7.429], [8.315, 0.72, 10.444], [6.097, 4.709, 5.389], [6.807, 3.099, 0.5], [6.863, 7.219, 4.292], [9.614, 5.929, 1.518], [0.299, 3.144, 4.786], [2.574, 1.053, 10.593], [0.163, 0.306, 10.181], [1.972, 3.27, 2.619], [5.744, 7.53, 1.313], [4.124, 4.938, 2.924], [1.682, 8.962, 5.263], [1.686, 4.424, 6.959], [7.993, 6.498, 7.501], [4.384, 10.264, 5.664], [8.67, 1.296, 8.061], [0.245, 0.94, 2.375], [0.274, 7.229, 6.823], [8.819, 9.305, 7.219], [1.856, 6.035, 1.139], [5.462, 1.685, 9.127]], "Sn": [[9.904, 9.949, 3.14], [1.92, 2.626, 6.103], [1.713, 0.592, 8.755], [4.784, 0.506, 7.496], [7.127, 8.331, 8.052], [10.543, 9.021, 6.056], [8.435, 4.308, 1.013], [2.874, 10.211, 4.359], [4.579, 9.175, 1.681], [3.721, 2.301, 3.274], [7.406, 2.275, 9.448], [9.462, 10.375, 8.957], [7.265, 3.682, 3.888]], "Zn": [[0.738, 7.182, 8.688], [2.128, 7.541, 4.005], [4.585, 1.212, 0.019], [2.028, 2.818, 0.533], [4.187, 6.701, 7.2], [9.811, 1.385, 0.779], [6.856, 0.593, 3.294], [1.652, 0.004, 1.264], [3.441, 4.965, 9.264], [1.36, 7.896, 0.974], [1.403, 5.981, 5.944], [7.46, 10.107, 0.796], [7.21, 7.768, 2.568], [9.88, 6.387, 3.481], [0.445, 5.066, 0.251]]}}, "structure_relaxed_by_dft": {"cubic_cell_side_angstrom": 10.749, "positions_angstrom": {"Ga": [[4.373, 5.111, 4.725], [8.65, 5.017, 8.644], [2.306, 5.236, 2.632], [5.924, 6.583, 10.563], [9.637, 3.743, 5.656], [0.58, 3.967, 8.343], [9.075, 7.469, 0.262], [5.302, 4.127, 1.324], [0.146, 2.735, 2.939], [3.674, 8.475, 9.36], [5.731, 3.582, 7.062], [7.361, 6.192, 5.796]], "In": [[8.111, 0.69, 6.215], [6.03, 8.963, 5.161]], "O": [[4.804, 5.16, 10.624], [8.121, 8.829, 9.78], [8.718, 5.169, 4.773], [3.245, 8.463, 3.198], [3.409, 0.308, 2.543], [2.985, 8.826, 0.297], [2.816, 6.981, 8.656], [8.275, 2.559, 5.25], [8.949, 3.306, 2.693], [6.435, 10.011, 7.373], [0.532, 9.979, 7.891], [10.107, 10.732, 5.137], [5.801, 9.5, 3.106], [7.557, 10.283, 4.693], [1.889, 3.953, 9.74], [5.507, 10.319, 0.511], [7.756, 6.091, 10.402], [8.374, 0.411, 2.257], [9.704, 4.093, 7.384], [9.957, 8.184, 4.222], [3.462, 6.499, 5.401], [5.46, 7.799, 9.244], [0.661, 9.188, 2.149], [0.751, 2.12, 7.739], [10.497, 5.516, 9.276], [4.108, 2.692, 1.277], [5.909, 7.419, 6.626], [3.466, 10.063, 8.478], [5.953, 1.872, 6.451], [2.38, 1.284, 4.646], [8.501, 8.562, 1.674], [0.103, 3.147, 1.025], [3.637, 3.42, 5.013], [7.112, 3.869, 8.246], [1.068, 5.99, 3.836], [10.643, 8.076, 10.185], [6.789, 4.887, 2.351], [4.445, 4.722, 7.61], [5.807, 2.258, 3.41], [8.976, 3.576, 9.991], [3.168, 1.615, 7.447], [8.332, 0.701, 10.459], [6.145, 4.678, 5.367], [6.766, 3.115, 0.488], [7.129, 7.312, 4.389], [9.59, 5.939, 1.517], [0.368, 3.131, 4.788], [2.613, 1.046, 10.566], [0.217, 0.327, 10.219], [2.005, 3.347, 2.652], [5.586, 7.485, 1.352], [4.156, 4.98, 2.868], [1.653, 8.993, 5.242], [1.68, 4.49, 6.888], [8.053, 6.459, 7.547], [4.428, 10.217, 5.653], [8.691, 1.182, 8.08], [0.205, 0.924, 2.467], [0.305, 7.192, 6.779], [8.877, 9.207, 7.291], [1.833, 6.061, 1.085], [5.559, 1.53, 9.128]], "Sn": [[9.707, 10.016, 3.226], [2.012, 2.667, 6.1], [1.778, 0.637, 8.732], [4.858, 0.504, 7.447], [7.146, 8.263, 8.077], [10.588, 9.023, 6.128], [8.353, 4.348, 1.016], [2.952, 10.132, 4.362], [4.426, 9.135, 1.709], [3.69, 2.281, 3.274], [7.448, 2.238, 9.429], [9.514, 10.273, 9.042], [7.291, 3.613, 3.89]], "Zn": [[0.717, 7.133, 8.639], [1.337, 7.918, 3.56], [4.607, 1.198, 0.035], [2.091, 2.812, 0.547], [4.185, 6.626, 7.191], [9.779, 1.425, 0.813], [6.69, 0.522, 3.241], [1.531, 10.748, 1.213], [3.435, 4.937, 9.241], [1.302, 7.89, 0.769], [1.568, 6.113, 5.817], [7.409, 10.064, 0.762], [7.018, 7.73, 2.596], [9.759, 6.345, 3.505], [0.445, 4.982, 0.275]]}}, "run_times": ["melt and quench on the learned potential PET-MAD-S 1.6 (with VASP's single points, to correct its pressure), 6 runs (99 to 104 atoms): 2,292 to 4,951 s each on 16 vCPUs (AMD EPYC, Intel Xeon).", "r²SCAN+rVV10 relaxation in VASP, 6 runs (99 to 104 atoms): 715 to 6,213 s each on 16 vCPUs (AMD EPYC, Intel Xeon).", "r²SCAN response to a field in VASP, 4 runs (99 to 104 atoms): 1,373 to 3,421 s each on 16 vCPUs (AMD EPYC, Intel Xeon).", "r²SCAN+rVV10 force constants in VASP, 4 runs (99 to 104 atoms): 1,337 to 2,428 s each on 16 vCPUs (AMD EPYC, Intel Xeon).", "r²SCAN+rVV10 elastic constants in VASP, 6 runs (99 to 104 atoms): 2,239 to 7,516 s each on 16 vCPUs (AMD EPYC, Intel Xeon).", "HSE06 levels in VASP, 4 runs (99 to 104 atoms): 239 to 356 s each on 16 vCPUs (AMD EPYC, Intel Xeon).", "r²SCAN optical spectrum in VASP, 4 runs (99 to 104 atoms): 1,481 to 3,684 s each on 16 vCPUs (AMD EPYC, Intel Xeon)."]}